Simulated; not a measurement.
{"formula": "Zr5Co6Zn", "space_group": "Immm", "property": "plasma frequency and Fermi velocity", "method": {"name": "r²SCAN", "program": "The DFT code and BoltzTraP2 26.3.1", "known_error": "In our tests on 28 metals, its plasma frequencies missed the measured ones by 13% in the median and were mostly too high, most of all in the magnets Fe and FeSn, at 1.7 and 2.6 times the measured."}, "notes": ["BoltzTraP2 interpolated the bands from 454 irreducible k-points. The sums over the Fermi surface are at 300 K, without spin–orbit coupling. The plasma frequency is Drude's, unscreened. All electrons are taken to have one mean free path λ, which isn't calculated. Correlations that make electrons heavier are left out.", "These are the figures of the magnetic order that is given, and can change much with that order.", "The remaining notes are on the crystal's structure and ground state.", "r²SCAN puts the magnetic metals Cr, Fe and Co too low in energy beside many of their compounds, so one that has been made can seem unstable, most of all where that element is among its competing phases.", "r²SCAN can give a metal moments that are too large, or that the real one lacks, and can choose the wrong order."], "structure": {"cell": {"a": 4.445, "b": 6.33, "c": 13.362}, "sites": [["Zr", "2a", 0, 0, 0], ["Zr", "4i", 0, 0, 0.346], ["Zr", "4j", 0.5, 0, 0.1704], ["Co", "4h", 0, 0.2639, 0.5], ["Co", "8l", 0, 0.2455, 0.1689], ["Zn", "2d", 0.5, 0, 0.5]], "relaxed_in": "r²SCAN", "starting_structure": "a guess, made by putting other elements into a known structure and scaling its cell"}, "values": {"plasma_frequency_eV": 3.04, "rms_fermi_velocity_1e5_m_per_s": 3.84, "resistivity_times_mean_free_path_1e-16_ohm_m2": 21.9, "lowest_plasma_frequency_eV": 2.72, "highest_plasma_frequency_eV": 3.19, "resistivity_times_mean_free_path_along_best_axis_1e-16_ohm_m2": 19.7, "resistivity_times_mean_free_path_along_worst_axis_1e-16_ohm_m2": 26.3, "spin_polarisation_of_current_percent": 42}, "ground_state": {"method": "r²SCAN", "program": "dft", "energy_above_hull_meV_per_atom": 30, "magnetic_order": "ferromagnetic"}, "notes_on_the_results": {"notes": ["The plasma frequency is 3.19 eV along b, 3.18 along a and 2.72 along c, with a root mean square of 3.04.", "The resistivity times λ is 19.7 × 10⁻¹⁶ Ω m² along b, 20.8 along a and 26.3 along c, with a harmonic mean of 21.9.", "The mean plasma frequency is 2.56 eV for the majority spin and 1.63 eV for the minority spin, which add in squares. In these sums the two spins have 0.31 and 0.07 states per eV and atom, with root-mean-square velocities of 3.59 and 4.79 × 10⁵ m/s. With one relaxation time, the current's spin polarisation is 42%, in favour of the majority spin."]}, "run_times": {"this_property": ["r²SCAN single point with band energies, 5 runs (12 atoms, 480 k-points, spin-polarised): from 23 s (bands at 77 k-points) to 53 s (bands at 320 k-points) on 16 vCPUs (AMD EPYC), summing to 3.4 min.", "BoltzTraP2, band interpolation and Boltzmann transport, 3 runs (12 atoms, 14 bands): from 5 s (77 irreducible k-points) to 6 s (192 irreducible k-points) on 4 vCPUs (AMD EPYC), summing to 16 s.", "Together these used 55 vCPU-minutes."]}}